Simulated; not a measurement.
{"material": "Im-3m Cr(110) on Fddd TiGe₂(111)", "family": "joints between two conductors", "design": {"substrate": "TiGe2", "film": "Cr", "fit": 1}, "method": "One abrupt interface between two stoichiometric slabs in vacuum, at 0 K, with the film strained to the substrate. Indices are on the axes of each space group's standard setting. Each crystal was relaxed beforehand in r²SCAN+rVV10 in VASP. The learned potential PET-MAD ranked its faces and endings, and with D3 chose the arrangement, and but for magnetic metals and some other magnets set the film's thinning and inner displacements and each slab's far face, which DFT holds as they are. r²SCAN+rVV10 in our DFT code (PAW, 480 eV, dipole correction) relaxed up to 6 Å on each side of the interface, and the same atoms of each slab alone, for up to three pairs of endings. The values are those of the pair with the highest work of separation less the cost of its two cuts, which is the potential's less what the bare slabs gain in DFT.", "check_against_measurements": {"summary": "The works were compared with published values for 30 pairs. The 6 pairs of solid elements, whose values rest on estimated surface energies, were 0.27 J/m² off (root mean square), but the 24 of a metal on a carbide, nitride or boride, mostly measured as liquid drops and then raised by 28% (the median by which the solid metals' calculated surface energies exceed their liquids' measured surface tensions), were 1.3 J/m² too high on average, and their differences hardly beat predicting none (1.15 against 1.26 J/m²). The work functions of 41 faces, nearly all of elements, were 0.31 eV off, and 0.11 eV too low on average. Works between other compounds, and the distance, are unchecked. About a fifth of the library was added after this comparison: most of its magnets, ordered alloys and semimetals, every crystal of over 24 atoms, and those with Pr, Nd or a noble gas.", "properties": {"work of separation": {"bar": "missed, with an error in a change of 1.18 J/m², against a bar of 0.45 and 1.44 for predicting no change", "least_change_taken_as_resolved": "1.45 J/m²"}, "contact potential": {"bar": "missed, with an error in a change of 0.41 eV, against a bar of 0.30 and 0.82 for predicting no change", "least_change_taken_as_resolved": "0.45 eV"}}}, "warnings": ["r²SCAN makes chromium's moments several times too large, and its real order is a spin-density wave, so these values needn't be real chromium's.", "Chromium's calculated lattice constant is 2.3% over the measured one, so the strains aren't real chromium's.", "Nothing tests how far the two crystals would react in time, or whether this interface could be grown. Other faces, endings or oxygen contents can give very different values."], "substrate": {"formula": "TiGe2", "space_group": "Fddd", "lattice_lengths_A": [5.016, 8.589, 8.74], "face": "(111)", "cells_in_the_ending": 1, "outer_planes_before_relaxing": "Ge, Ge at 1.0 Å, Ti at 1.3 Å, Ti at 2.3 Å", "on_the_relaxed_bare_face": "each element's outermost atom lies at a depth of 0.0 Å for Ge and 1.1 Å for Ti", "bare_work_function_eV": 4.45}, "film": {"formula": "Cr", "space_group": "Im-3m", "lattice_lengths_A": [2.951, 2.951, 2.951], "face": "(110)", "cells_in_the_ending": 1, "outer_planes_before_relaxing": "Cr₂, Cr₂ at 2.1 Å", "space_group_note": "The group is that without the spins. The cell was relaxed in a magnetic order of lower symmetry.", "note": "The lattice lengths are the unstrained crystal's, and the bare levels the strained film's.", "bare_work_function_eV": 4.99}, "fit": "4 cells of Cr(110) on 2 of TiGe₂(111), with [1-1-1] along [10-1], in 48.5 Å² and 84 atoms; the film is strained by +3.6% and −5.0% in the plane and +0.7% along its normal", "values": {"work_of_separation_J_per_m2": 3.5, "shortest_distance_across_A": 2.38, "contact_potential_eV": 0.54}, "standard_errors": {}, "definitions": {"work_of_separation_J_per_m2": "The energy to part the interface into two relaxed slabs, with the film still strained.", "shortest_distance_across_A": "The shortest distance between an atom of the substrate and one of the film.", "contact_potential_eV": "The film's work function less the substrate's, on the bare faces that join."}, "search": ["the learned potential PET-MAD, with D3's dispersion, relaxed 32 placings, and has a work of separation of 4.09 J/m² for this one", "TiGe₂ ends, before relaxing and in one cell of its face, in Ge, Ge at 1.0 Å, Ti at 1.3 Å, Ti at 2.3 Å", "Cr ends, before relaxing and in one cell of its face, in Cr₂, Cr₂ at 2.1 Å", "the potential has no spin, and was given V in place of Cr", "in the search, magnetic Cr kept its bulk's structure throughout"], "other_endings": [], "bonding": "shortest distance across 2.38 Å (Cr–Ge, the film's atom first); contacts within 1.17 times their covalent radii and 0.7 Å of both atoms' shortest: Cr–Ge 28.9 per nm² at 2.38–2.83 Å, Cr–Ti 4.1 per nm² at 3.21 Å", "magnetism": ["bulk Cr is antiferromagnetic, with 2.7 µB on Cr, which came lowest from 3 collinear starts in VASP's r²SCAN before it was relaxed, by 293 meV for each magnetic atom; longer and non-collinear orders weren't tried, and the real crystal's may differ", "in our DFT code's spheres, which differ from VASP's, its magnetic atoms nearest the interface have 2.4 to 2.6 µB on Cr, against 2.9 µB on Cr at the bare face; inside the slab they have 2.4 µB on Cr", "Cr's cells are counted as magnetic ones, and its slab's moments needn't cancel", "with spins started as in the bulk, the joined cell has 0.0 µB, and its parts 0.0"], "moments_of_the_structures_atoms_bohr_magnetons": [0.0, 0.0, -0.02, 0.01, -0.0, -0.0, 0.0, -0.0, 0.01, -0.01, 0.01, 0.0, 0.01, 0.01, -0.18, -0.22, 0.02, 0.02, -0.0, -0.0, 0.02, -0.01, 0.0, 0.0, -0.0, 0.0, -0.01, 0.01, -0.01, -0.0, -0.01, -0.01, 0.18, 0.22, -0.02, -0.02, 2.9, -2.91, 2.46, -2.46, 2.44, -2.44, 2.43, -2.43, 2.35, -2.44, 2.42, -2.45, 2.9, -2.9, 2.46, -2.46, 2.44, -2.44, 2.43, -2.43, 2.38, -2.45, 2.65, -2.42, 2.91, -2.9, 2.46, -2.46, 2.44, -2.44, 2.43, -2.43, 2.44, -2.35, 2.4, -2.65, 2.9, -2.9, 2.46, -2.46, 2.44, -2.44, 2.43, -2.43, 2.45, -2.38, 2.45, -2.4], "structure": {"cell_A": [[1.265, 4.877, 0.0], [-9.946, 0.0, 0.0], [0.0, 0.0, 38.4]], "symbols": "Ge Ge Ti Ti Ge Ge Ge Ge Ti Ti Ge Ge Ge Ge Ti Ti Ge Ge Ge Ge Ti Ti Ge Ge Ge Ge Ti Ti Ge Ge Ge Ge Ti Ti Ge Ge Cr Cr Cr Cr Cr Cr Cr Cr Cr Cr Cr Cr Cr Cr Cr Cr Cr Cr Cr Cr Cr Cr Cr Cr Cr Cr Cr Cr Cr Cr Cr Cr Cr Cr Cr Cr Cr Cr Cr Cr Cr Cr Cr Cr Cr Cr Cr Cr", "substrate_atoms": 36, "positions_from_the_learned_potential_A": [[-3.68, 2.63, 7.64], [-2.24, 0.47, 8.28], [-1.13, 2.83, 8.71], [-3.58, 4.83, 9.6], [-3.59, 2.21, 10.09], [-1.13, 4.21, 10.9], [-1.11, 1.59, 11.25], [-3.62, 3.56, 12.26], [-3.63, 0.95, 12.54], [-1.16, 2.91, 13.5], [-1.22, 0.34, 13.87], [-3.72, 2.15, 14.8], [-2.44, 4.41, 15.24], [-1.29, 1.64, 16.15], [0.04, 3.84, 16.26], [-3.89, 0.99, 17.44], [-2.99, 3.36, 18.17], [-1.55, 0.27, 18.35], [-8.65, 2.63, 7.64], [-7.21, 0.47, 8.28], [-6.1, 2.83, 8.71], [-8.55, 4.83, 9.6], [-8.56, 2.21, 10.09], [-6.1, 4.21, 10.9], [-6.08, 1.59, 11.25], [-8.59, 3.56, 12.26], [-8.6, 0.95, 12.54], [-6.13, 2.91, 13.49], [-6.2, 0.34, 13.87], [-8.69, 2.15, 14.8], [-7.41, 4.41, 15.24], [-6.26, 1.64, 16.15], [-4.93, 3.84, 16.25], [-8.86, 0.99, 17.44], [-7.96, 3.36, 18.16], [-6.52, 0.26, 18.36], [-8.71, 1.17, 30.76], [-8.08, 3.61, 30.76], [-6.67, 4.22, 28.66], [-0.16, 0.57, 28.66], [-8.71, 1.17, 26.55], [-8.08, 3.61, 26.55], [-6.67, 4.22, 24.45], [-0.16, 0.57, 24.45], [-8.71, 1.17, 22.35], [-8.08, 3.61, 22.35], [-6.67, 4.22, 20.25], [-0.16, 0.57, 20.25], [-0.3, 4.83, 30.76], [-0.93, 2.39, 30.76], [0.47, 3.0, 28.66], [-1.7, 4.22, 28.66], [-0.3, 4.83, 26.55], [-0.93, 2.39, 26.55], [0.47, 3.0, 24.45], [-1.7, 4.22, 24.45], [-0.3, 4.83, 22.35], [-0.93, 2.39, 22.35], [0.47, 3.0, 20.25], [-1.7, 4.22, 20.25], [-3.1, 3.61, 30.76], [-3.74, 1.17, 30.76], [-2.33, 1.78, 28.66], [-4.5, 3.0, 28.66], [-3.1, 3.61, 26.55], [-3.74, 1.17, 26.55], [-2.33, 1.78, 24.45], [-4.5, 3.0, 24.45], [-3.1, 3.61, 22.35], [-3.74, 1.17, 22.35], [-2.33, 1.78, 20.25], [-4.5, 3.0, 20.25], [-5.91, 2.39, 30.76], [-5.27, 4.83, 30.76], [-5.14, 0.57, 28.66], [-7.31, 1.78, 28.66], [-5.91, 2.39, 26.55], [-5.27, 4.83, 26.55], [-5.14, 0.57, 24.45], [-7.31, 1.78, 24.45], [-5.91, 2.39, 22.35], [-5.27, 4.83, 22.35], [-5.14, 0.57, 20.25], [-7.31, 1.78, 20.25]], "relaxed_positions_A": [[-3.68, 2.63, 7.64], [-2.24, 0.47, 8.28], [-1.13, 2.83, 8.71], [-3.58, 4.83, 9.6], [-3.59, 2.21, 10.09], [-1.13, 4.21, 10.9], [-1.11, 1.59, 11.25], [-3.62, 3.56, 12.26], [-3.63, 0.95, 12.54], [-1.17, 2.91, 13.51], [-1.22, 0.33, 13.89], [-3.71, 2.17, 14.8], [-2.45, 4.45, 15.23], [-1.27, 1.66, 16.18], [0.03, 3.85, 16.28], [-3.84, 0.94, 17.48], [-2.86, 3.27, 18.07], [-1.45, 0.25, 18.4], [-8.65, 2.63, 7.64], [-7.21, 0.47, 8.28], [-6.1, 2.83, 8.71], [-8.55, 4.83, 9.6], [-8.56, 2.21, 10.09], [-6.1, 4.21, 10.9], [-6.08, 1.59, 11.25], [-8.59, 3.56, 12.26], [-8.6, 0.95, 12.54], [-6.14, 2.91, 13.51], [-6.19, 0.33, 13.89], [-8.68, 2.17, 14.8], [-7.42, 4.45, 15.23], [-6.24, 1.66, 16.18], [-4.94, 3.85, 16.28], [-8.81, 0.94, 17.48], [-7.84, 3.27, 18.07], [-6.43, 0.25, 18.4], [-8.71, 1.18, 30.75], [-8.08, 3.62, 30.75], [-6.68, 4.23, 28.65], [-0.17, 0.57, 28.65], [-8.71, 1.18, 26.55], [-8.08, 3.62, 26.55], [-6.68, 4.23, 24.44], [-0.17, 0.57, 24.44], [-8.7, 1.19, 22.33], [-8.08, 3.61, 22.33], [-6.73, 4.21, 20.21], [-0.11, 0.59, 20.34], [-0.3, 4.84, 30.75], [-0.94, 2.4, 30.75], [0.47, 3.01, 28.65], [-1.7, 4.23, 28.65], [-0.3, 4.84, 26.55], [-0.94, 2.4, 26.55], [0.46, 3.01, 24.44], [-1.71, 4.23, 24.44], [-0.31, 4.84, 22.33], [-0.94, 2.41, 22.33], [0.43, 3.0, 20.17], [-1.76, 4.21, 20.21], [-3.11, 3.62, 30.75], [-3.74, 1.18, 30.75], [-2.34, 1.79, 28.65], [-4.51, 3.01, 28.65], [-3.11, 3.62, 26.55], [-3.74, 1.18, 26.55], [-2.34, 1.79, 24.44], [-4.51, 3.01, 24.44], [-3.1, 3.61, 22.33], [-3.72, 1.19, 22.33], [-2.35, 1.81, 20.19], [-4.54, 3.0, 20.17], [-5.91, 2.4, 30.75], [-5.28, 4.84, 30.75], [-5.14, 0.57, 28.65], [-7.31, 1.79, 28.65], [-5.91, 2.4, 26.55], [-5.28, 4.84, 26.55], [-5.14, 0.57, 24.44], [-7.31, 1.79, 24.44], [-5.91, 2.41, 22.33], [-5.28, 4.84, 22.33], [-5.09, 0.59, 20.34], [-7.33, 1.81, 20.19]], "largest_force_eV_per_A": 0.05}, "run_times": ["structure search with the learned potential PET-MAD and D3 (84 atoms): 71 s on 16 vCPUs (AMD EPYC).", "r²SCAN+rVV10 relaxation of a slab in our DFT code, 3 runs (36 to 84 atoms): 26 to 505 s each on 16 vCPUs (Intel Xeon).", "r²SCAN+rVV10 single point of a slab in our DFT code (84 atoms): 301 s on 60 vCPUs (Intel Xeon).", "r²SCAN+rVV10 single point of a slab in our DFT code, 2 runs (36 to 48 atoms): 38 to 133 s each on 16 vCPUs (Intel Xeon)."]}